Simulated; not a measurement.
{"formula": "Cr3Rh3S8", "space_group": "P-1", "property": "orbital make-up of the electronic states", "method": {"name": "r²SCAN, with Löwdin's projections of the states", "program": "our DFT code", "known_error": "In our tests on 61 crystals, our DFT code and VASP agreed within 0.05 eV on a centre and 1 point on a share nine times in ten, but another choice of orbitals often changes a share by 10 to 60% of itself, and typically moves a centre by 0.1 eV, or by 0.3 for an early metal's d and 0.7 for a metal's p."}, "notes": ["Our DFT code projects the states on free atoms' orbitals, made orthogonal by Löwdin's method, and our own script averages over energy, so counts and shares are approximate.", "A shell's centre is the mean energy of the middle 80% of its filled states, over all its element's atoms, and its marks are the means around their 10% and 90% points. Its count includes its share of the bonds, so a formally empty shell has one too.", "Energies are from the Fermi level, and states are counted down to −12 eV, or −17 for Cr 3d and S 3p. A shell may have gaps between its marks, so its centre is a mean and needn't be a level. Weight in a distant band can pull a mark far out, and the centre too.", "Densities of states are of both spins, and are converged to about 5%, except beside narrow peaks and in dips. Those at the Fermi level are averaged over about 0.1 eV, so beside a steep edge they take in its tail.", "The rest of the states lies in shells that aren't named, such as most elements' outer s, or in no orbital, as between the atoms. Most metals' empty p shells aren't projected on, so their neighbours' counts and shares take in part of that weight.", "The remaining notes are on the crystal's structure and ground state.", "Without a U, r²SCAN can turn an insulating sulfide or selenide with moments into a metal, as r²SCAN did GaV₄S₈ in our tests, though most such metals had no gap in HSE06 either.", "r²SCAN can give a metal moments that are too large, or that the real one lacks, and can choose the wrong order."], "values": {"filled_shells": {"Cr 3d": {"electrons_per_atom": 4.8, "centre_eV": -2.88, "lower_mark_eV": -6.4, "upper_mark_eV": -1.1}, "Rh 4d": {"electrons_per_atom": 7.9, "centre_eV": -3.2, "lower_mark_eV": -6.0, "upper_mark_eV": -1.2}, "S 3p": {"electrons_per_atom": 4.5, "centre_eV": -4.51, "lower_mark_eV": -6.6, "upper_mark_eV": -1.6}}, "states_at_the_fermi_level_per_eV_per_atom": 0.3, "mean_states_per_eV_per_atom_in_ranges_from_the_fermi_level": {"−1.5 to 0 eV": 0.5, "−0.3 to 0 eV": 0.28, "0 to 0.3 eV": 0.36, "0 to 1.5 eV": 0.49}, "shares_at_the_fermi_level_percent": {"Rh 4d": 37, "S 3p": 33, "Cr 3d": 22, "the rest": 8}, "states_at_the_fermi_level_per_eV_per_atom_of_its_element": {"Cr 3d": 0.3, "Rh 4d": 0.52, "S 3p": 0.17}}, "structure": {"cell": {"a": 6.064, "b": 6.431, "c": 6.871, "alpha": 105.16, "beta": 90.22, "gamma": 116.13}, "sites": [["Cr", "1a", 0, 0, 0], ["Cr", "2i", 0.2819, 0.5247, 0.6315], ["Rh", "1b", 0, 0, 0.5], ["Rh", "2i", 0.2813, 0.5281, 0.1377], ["S", "2i", 0.0249, 0.7328, 0.1818], ["S", "2i", 0.0244, 0.7349, 0.6852], ["S", "2i", 0.446, 0.244, 0.5574], ["S", "2i", 0.4525, 0.2519, 0.061]], "relaxed_in": "r²SCAN", "starting_structure": "a calculated one from the Materials Project"}, "ground_state": {"method": "r²SCAN", "program": "our DFT code", "energy_above_hull_meV_per_atom": 58, "magnetic_order": "antiferromagnetic"}, "notes_on_the_results": {"notes": ["Within 1.5 eV of the Fermi level the density of states, per eV and atom and averaged over about 0.1 eV, is highest (1.09) at the lower end of that range. Within 1.5 eV of the Fermi level it is lowest (0.10) at −0.60 eV."]}, "run_times": {"this_property": ["Our DFT code, r²SCAN single point with density of states (28 atoms, 140 k-points, 756-point k-mesh for the density of states, spin-polarised): 6.6 min on 16 vCPUs (AMD EPYC)."]}}